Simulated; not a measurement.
{"formula": "CdNpVO6", "space_group": "C2/c", "property": "band gap", "method": {"name": "HSE06, without phonons or spin–orbit coupling", "program": "dft", "known_error": "We have no test on such magnets, and in our tests on four magnetic dioxides of actinides HSE06 missed the measured gap by 0.3 eV on average."}, "notes": ["Whether the gap is direct is judged in the zone of the magnetic cell, which is twice as large as the crystal's primitive cell and folds its bands.", "Spin–orbit coupling, which is left out, splits a partly filled f shell, and may change this gap markedly.", "The remaining notes are on the crystal's structure and ground state.", "A partly filled 5f shell has several states in r²SCAN, and a calculation can end in one that is up to 0.1 eV per atom above the lowest, with another gap and another ranking of the magnetic orders. An order of the 5f electrons can distort a crystal far more here than it really does: in our tests it strained a cubic one by 3.5%.", "The ground state's moments on neptunium are the spins alone, without the orbital moments that spin–orbit coupling brings. The real moments on neptunium, and their order, may be quite different, or they may vanish.", "r²SCAN puts the filled 5f levels of neptunium too high and the empty ones too low, so the real gap may be much wider than r²SCAN's, as it was by 1.5 to 2 eV in our tests of three dioxides.", "r²SCAN can choose the wrong magnetic order, or give one to a crystal that really has none."], "caution": "The crystal's structure or ground state is in some doubt; see the notes after the results.", "values": {"band_gap_eV": 2.89, "gap_type": "indirect", "least_direct_gap_eV": 2.95, "band_gap_with_spin_orbit_eV": null}, "structure": {"cell": {"a": 4.688, "b": 11.619, "c": 9.464, "beta": 95.59}, "sites": [["Cd", "4a", 0, 0, 0], ["Np", "4e", 0, 0.319, 0.25], ["V", "4e", 0, 0.5878, 0.25], ["O", "8f", 0.158, 0.4914, 0.1436], ["O", "8f", 0.189, 0.1683, 0.6153], ["O", "8f", 0.231, 0.1584, 0.1503]], "relaxed_in": "r²SCAN", "starting_structure": "a calculated one from the Alexandria database"}, "ground_state": {"method": "r²SCAN", "program": "dft", "energy_above_hull_meV_per_atom": 77, "band_gap_eV": 1.16, "band_gap_with_spin_orbit_eV": 1.04, "magnetic_order": "antiferromagnetic", "kind_of_order_is_decided_in_this_method": false}, "notes_on_the_results": {"notes": ["HSE06 with spin–orbit coupling isn't set up here for magnets. The change that the coupling makes in r²SCAN would leave a gap of 2.78 eV, but what it does to this partly filled shell there needn't hold in HSE06.", "The remaining notes are on the crystal's structure and ground state.", "The crystal's relaxation began in space group P-31c with 18 atoms in the primitive cell, and didn't keep that symmetry.", "The magnetic order is undecided, since a start with parallel spins from this structure ends lower.", "Against the structure on which the magnetic orders were first compared, the lowest one's relaxation strains the crystal by up to 22.4% and shifts atoms by up to 0.79 Å.", "Relaxed from the crystal's structure, a start with parallel spins ends as low or lower, so the magnetic order is in doubt.", "The magnetic order is in doubt, since the runs that ranked the orders may have filled the orbitals differently.", "The ground state's band edges weren't searched for again with spin–orbit coupling, so its gap with that may be too wide."]}, "run_times": {"this_property": ["HSE06 single point with band energies, 2 runs (36 atoms, 20 k-points, bands at 6 k-points, spin-polarised): 15 to 16 min each on 32 vCPUs (Intel Xeon).", "PBEsol+U single point, 2 runs (36 atoms, 6 k-points, spin-polarised): 43 to 55 s each on 4 vCPUs (Intel Xeon).", "PBEsol+U search for the lowest filling of the orbitals (36 atoms, 6 k-points, spin-polarised, light settings): 5.6 min on 4 vCPUs (Intel Xeon).", "Together these used 17 vCPU-hours."]}}